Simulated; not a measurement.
{"formula": "Co(IO3)2", "space_group": "P2_1", "property": "band gap", "method": {"name": "HSE06, without phonons or spin–orbit coupling, but for the values that name the coupling", "program": "dft", "known_error": "In our tests on 44 magnetic insulators of 3d metals, HSE06 missed the measured gap, mostly an edge of absorption, by 0.7 eV on average, and was usually too wide."}, "notes": ["Excitations within a partly filled d shell can absorb light far below this gap.", "That is with the moments along c, and is only an estimate, since a magnet's band edges may be other states in the two methods.", "Coordinates of k are in the reciprocal axes of the conventional cell.", "The remaining notes are on the crystal's structure and ground state.", "r²SCAN can choose the wrong magnetic order, or give one to a crystal that really has none."], "values": {"band_gap_eV": 3.69, "gap_type": "direct", "valence_top_at": "zone-boundary point k = (0.5, 0, 0)", "conduction_bottom_at": "zone-boundary point k = (0.5, 0, 0)", "least_direct_gap_eV": 3.69, "band_gap_with_spin_orbit_eV": 3.67}, "measured": ["Measured: band gap 3.7 eV (powder, optical absorption edge)."], "structure": {"cell": {"a": 5.505, "b": 5.097, "c": 9.442, "beta": 90.24}, "sites": [["Co", "2a", 0.2333, 0, 0.246], ["I", "2a", 0.2613, 0.4339, 0.5677], ["I", "2a", 0.2678, 0.9118, 0.9009], ["O", "2a", 0.0164, 0.7681, 0.376], ["O", "2a", 0.088, 0.7144, 0.7772], ["O", "2a", 0.1489, 0.7866, 0.0678], ["O", "2a", 0.3384, 0.2192, 0.4198], ["O", "2a", 0.4491, 0.2245, 0.1047], ["O", "2a", 0.4663, 0.2817, 0.6964]], "relaxed_in": "r²SCAN", "starting_structure": "a calculated one from the Materials Project"}, "ground_state": {"method": "r²SCAN", "program": "dft", "energy_above_hull_meV_per_atom": 17, "band_gap_eV": 1.61, "band_gap_with_spin_orbit_eV": 1.59, "magnetic_order": "ferromagnetic"}, "notes_on_the_results": {"notes": ["Both edges belong to the minority spin.", "The gap with spin–orbit coupling is HSE06's, less the 0.02 eV that the coupling takes from the gap in r²SCAN on this structure."]}, "run_times": {"this_property": ["HSE06 single point with band energies (18 atoms, 32 k-points, bands at 4 k-points, spin-polarised): 1.7 min on 16 vCPUs (AMD EPYC)."]}}